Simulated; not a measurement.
{"material": "amorphous SiO₂/largely crystalline HfO₂ with an oxide layer of 75% Mg and 25% Zr", "family": "dipole layers between amorphous silica and largely crystalline hafnia", "design": {"dopant": "Zr", "codopant": "Mg", "share": 75}, "added_cations_1e14_per_cm2": {"Mg": 5.44, "Zr": 1.81}, "method": "Learned potentials made this structure. NEP89 quenched the two films, and PET-MAD relaxed them, and then, with every mass set to 25 u, melted the middle of the stack at 5000 K, held it at 3200 K for 4.5 ps, cooled it to 1400 K in 9 ps and then to 100 K, and relaxed it. r²SCAN at 500 eV (PAW, Γ point, dipole correction) then relaxed it for up to 12 steps, towards 0.12 eV/Å. Atoms tagged 0 stayed where the potentials put them, and those tagged 2 moved as one body. The undoped stacks' and crystalline oxides' values were calculated beforehand in the DFT code, with the same PAW files. A threshold shift is the vacuum step of a blank, which is the same stack with a layer of HfO₂, less this stack's.", "check_against_measurements": "This method missed its check: for six elements, differences between mean shifts were 0.32 V off, where 0.25 was allowed and predicting no change gives 0.44. That supports a large change's direction, and not its size. The other quantities are unchecked. No measured shift was compared for Zr.", "limits": "There is no silicon channel, gate metal or fixed charge, and the layer was put at the interface by hand. The potentials have no explicit long-range electrostatics. PET-MAD's energies favour large dipoles more than r²SCAN's do, so it probably exaggerates differences between layers. The slab's free faces can set its gap. The melt's height is fixed by an assumed volume for each oxide, which the added thickness mostly repeats.", "note": "This is one small glass. Its step scatters from glass to glass by 0.6 to 1.2 V, depending on the layer, so only the mean of many is a prediction. A state's shares are as the DFT code divides it among the atoms, and another division would give other shares.", "zero_of_the_shifts": "The blank only adds HfO₂ to HfO₂, which should shift nothing, yet its vacuum step lies 0.26 ± 0.05 V from that of the stack with no layer, for an unknown cause. So the zero of these shifts is unsure by about that much, and those from the blank were mostly more negative than the measured ones. This layer's mean shift is negative from the blank and positive from the stack with no layer, so the calculation doesn't show which way it moves a threshold.", "threshold_shift_of_all_cells_V": {"mean": -0.155, "standard_error": 0.074, "cells": 128, "mean_from_the_stack_with_no_layer": 0.11}, "r2SCAN": {"vacuum_step_hafnia_less_silica_eV": -0.437, "slab_gap_eV": 3.396, "highest_filled_state_shares": {"O": 0.96, "Si": 0.0, "Hf": 0.04, "Mg": 0.0, "Zr": 0.0}, "lowest_empty_state_shares": {"O": 0.56, "Si": 0.35, "Hf": 0.02, "Mg": 0.07, "Zr": 0.0}, "threshold_shift_V": -0.839, "largest_force_left_eV_per_angstrom": 0.075, "dopants": {"Mg": {"effective_coordination_number": 3.68, "oxygen_bond_angstrom": 1.985, "share_of_its_oxygens_on_Si": 0.41, "share_of_its_oxygens_on_Hf": 0.59}, "Zr": {"effective_coordination_number": 4.64, "oxygen_bond_angstrom": 2.037, "share_of_its_oxygens_on_Si": 0.1, "share_of_its_oxygens_on_Hf": 0.8}}, "Si_O_Si_bridges": 44, "oxygens_on_one_Si": 7, "O_O_bonds": 0}, "structure_from_the_learned_potentials": {"cell_angstrom": [10.5, 10.5, 29.0], "elements": "O O O O O O Si O Si Si Si O O O O O Si Si Si O O O O O O Si Si Si O O O Si O O O O Si O O O O Si O O O O Si Si O O Si Si O O Si O O O O O Si Si Si Si O O O Si O O O Si O O Hf O O Hf Hf Hf O O O Hf O O O O Hf O O O Hf O O Hf O O O O Hf O Hf O O Hf O O O O O O Hf Hf Hf O Hf Hf O O O Hf Hf O Hf O O O Hf O Hf O O O O O O O O Hf Hf O O Hf O Mg O Mg O Mg Zr Zr O Mg O Mg O O O Mg O O", "tags": "010001100100101110101101100111011110100001101111011100001100000110101010222211121121122122122121222111221222211122111111122211121211212121222211111111111111111111", "positions_angstrom": [[2.609, 7.785, 8.48], [5.879, 5.198, 12.167], [5.663, 5.964, 8.697], [4.306, 8.141, 6.532], [8.296, 1.01, 6.368], [6.878, 7.659, 12.095], [9.063, 1.227, 12.356], [8.242, 5.737, 7.692], [5.286, 4.387, 8.631], [8.819, 4.047, 11.6], [10.488, 8.053, 6.646], [6.395, 3.799, 7.621], [2.341, 3.515, 12.779], [2.153, 3.563, 5.912], [5.044, 3.79, 10.12], [1.172, 9.877, 9.702], [2.336, 4.724, 11.809], [8.825, 5.439, 6.205], [1.27, 8.293, 9.277], [3.838, 4.085, 7.969], [5.422, 0.839, 10.692], [2.68, 6.192, 12.31], [0.274, 1.742, 6.202], [9.325, 2.849, 12.585], [7.469, 0.893, 12.513], [6.728, 1.001, 6.698], [0.624, 3.317, 6.446], [3.55, 9.872, 13.485], [7.881, 6.997, 9.878], [9.528, 0.855, 10.857], [6.477, 1.127, 8.326], [5.997, 0.019, 9.436], [8.464, 5.428, 12.406], [7.083, 9.509, 10.078], [5.392, 2.593, 12.485], [6.797, 8.0, 7.716], [0.718, 3.586, 9.603], [1.538, 8.068, 6.128], [9.853, 0.628, 8.396], [2.889, 5.972, 6.456], [6.051, 10.086, 6.275], [1.908, 7.708, 12.145], [1.07, 2.036, 9.911], [4.785, 4.361, 5.552], [5.066, 10.43, 13.124], [1.918, 4.522, 10.291], [5.872, 0.988, 12.243], [0.18, 0.663, 9.757], [9.567, 6.902, 5.908], [9.919, 4.17, 10.406], [7.815, 8.289, 10.888], [7.017, 6.207, 12.783], [9.976, 4.324, 5.876], [4.895, 9.647, 8.596], [7.15, 6.618, 8.509], [6.222, 2.207, 5.715], [0.841, 7.832, 13.316], [1.268, 7.514, 10.682], [7.487, 4.775, 5.442], [0.604, 3.731, 8.0], [3.409, 4.463, 6.435], [5.507, 8.925, 7.278], [6.265, 3.812, 6.001], [5.942, 3.764, 11.452], [3.636, 8.808, 14.733], [0.049, 7.833, 8.297], [10.073, 0.5, 13.375], [2.859, 7.511, 6.896], [7.447, 3.478, 10.946], [9.984, 9.557, 6.297], [9.177, 8.739, 11.506], [9.77, 0.587, 6.789], [8.921, 3.565, 21.543], [1.928, 8.816, 21.55], [7.171, 10.23, 22.029], [3.671, 1.17, 23.558], [9.364, 7.228, 19.084], [4.158, 2.258, 16.931], [1.917, 3.554, 19.431], [5.423, 2.317, 23.131], [4.354, 4.998, 14.436], [5.938, 1.342, 17.543], [3.677, 8.861, 23.509], [8.956, 9.172, 19.331], [5.287, 2.718, 15.374], [1.924, 6.094, 21.741], [7.174, 6.421, 23.553], [5.091, 4.191, 17.49], [7.173, 4.98, 22.027], [1.924, 3.566, 21.546], [2.134, 4.792, 17.859], [5.426, 3.563, 21.544], [3.672, 10.229, 22.032], [2.696, 0.695, 13.727], [8.923, 8.814, 21.547], [7.392, 0.16, 16.87], [0.175, 6.421, 23.555], [5.422, 0.843, 21.743], [7.174, 1.171, 23.553], [7.375, 6.074, 17.022], [8.838, 5.528, 18.33], [1.446, 1.811, 18.714], [8.922, 2.318, 23.128], [3.674, 3.612, 23.503], [3.288, 0.346, 17.133], [1.925, 7.565, 23.133], [1.924, 0.844, 21.742], [0.173, 1.172, 23.556], [3.675, 6.419, 23.554], [3.637, 10.392, 19.956], [3.726, 4.966, 19.872], [4.124, 2.386, 19.099], [0.173, 10.231, 22.031], [3.674, 4.98, 22.027], [7.493, 7.72, 15.85], [5.551, 9.432, 18.194], [5.494, 3.923, 19.428], [1.373, 4.405, 16.06], [6.804, 2.256, 19.797], [7.548, 4.08, 14.81], [7.207, 10.05, 20.006], [5.424, 7.566, 23.129], [1.923, 2.317, 23.131], [0.172, 8.862, 23.506], [4.272, 8.964, 16.778], [0.192, 3.066, 15.032], [7.312, 4.897, 19.75], [8.923, 0.841, 21.741], [2.077, 10.3, 18.805], [5.422, 8.815, 21.544], [5.497, 0.531, 19.393], [2.678, 8.445, 18.05], [5.424, 6.092, 21.738], [8.343, 8.918, 17.362], [7.171, 8.863, 23.503], [2.693, 2.91, 15.685], [7.173, 3.614, 23.505], [8.317, 1.247, 15.588], [0.17, 3.613, 23.502], [0.173, 4.981, 22.028], [8.924, 7.566, 23.132], [8.924, 6.093, 21.741], [9.089, 8.01, 14.783], [8.725, 2.458, 19.522], [0.0, 4.26, 19.673], [3.287, 6.408, 18.2], [1.794, 6.025, 15.133], [9.793, 9.038, 13.259], [6.683, 6.486, 14.352], [1.109, 1.713, 13.967], [8.86, 3.127, 15.784], [5.849, 4.769, 15.653], [10.006, 5.26, 16.531], [0.103, 6.866, 14.934], [4.438, 6.929, 16.606], [3.568, 6.734, 14.779], [0.267, 9.942, 19.772], [8.57, 3.414, 17.811], [3.021, 8.882, 12.244], [3.903, 3.08, 14.018], [8.791, 0.772, 18.458], [6.28, 9.304, 15.726]]}, "structure_after_r2SCAN": {"cell_angstrom": [10.5, 10.5, 29.0], "elements": "O O O O O O Si O Si Si Si O O O O O Si Si Si O O O O O O Si Si Si O O O Si O O O O Si O O O O Si O O O O Si Si O O Si Si O O Si O O O O O Si Si Si Si O O O Si O O O Si O O Hf O O Hf Hf Hf O O O Hf O O O O Hf O O O Hf O O Hf O O O O Hf O Hf O O Hf O O O O O O Hf Hf Hf O Hf Hf O O O Hf Hf O Hf O O O Hf O Hf O O O O O O O O Hf Hf O O Hf O Mg O Mg O Mg Zr Zr O Mg O Mg O O O Mg O O", "tags": "010001100100101110101101100111011110100001101111011100001100000110101010222211121121122122122121222111221222211122111111122211121211212121222211111111111111111111", "positions_angstrom": [[2.609, 7.785, 8.48], [5.971, 5.136, 12.166], [5.663, 5.964, 8.697], [4.306, 8.141, 6.532], [8.296, 1.01, 6.368], [6.975, 7.588, 12.147], [9.149, 1.129, 12.378], [8.242, 5.737, 7.692], [5.286, 4.387, 8.631], [8.89, 3.95, 11.622], [10.488, 8.053, 6.646], [6.395, 3.799, 7.621], [2.648, 3.346, 12.698], [2.153, 3.563, 5.912], [5.099, 3.771, 10.125], [1.189, 9.838, 9.697], [2.525, 4.565, 11.758], [8.825, 5.439, 6.205], [1.274, 8.258, 9.292], [3.838, 4.085, 7.969], [5.479, 0.804, 10.708], [2.804, 6.047, 12.259], [0.274, 1.742, 6.202], [9.368, 2.752, 12.622], [7.559, 0.782, 12.517], [6.728, 1.001, 6.698], [0.624, 3.317, 6.446], [3.732, 9.629, 13.5], [7.877, 6.964, 9.881], [9.59, 0.824, 10.861], [6.477, 1.127, 8.326], [6.025, -0.009, 9.44], [8.554, 5.343, 12.414], [7.095, 9.458, 10.09], [5.522, 2.519, 12.496], [6.797, 8.0, 7.716], [0.771, 3.53, 9.596], [1.538, 8.068, 6.128], [9.853, 0.628, 8.396], [2.889, 5.972, 6.456], [6.051, 10.086, 6.275], [2.075, 7.566, 12.11], [1.136, 1.977, 9.85], [4.785, 4.361, 5.552], [5.18, 10.34, 13.129], [1.992, 4.427, 10.27], [5.971, 0.912, 12.251], [0.213, 0.632, 9.741], [9.567, 6.902, 5.908], [9.99, 4.082, 10.435], [7.848, 8.242, 10.904], [7.117, 6.118, 12.813], [9.976, 4.324, 5.876], [4.895, 9.647, 8.596], [7.15, 6.618, 8.509], [6.222, 2.207, 5.715], [1.022, 7.71, 13.297], [1.348, 7.455, 10.68], [7.487, 4.775, 5.442], [0.604, 3.731, 8.0], [3.409, 4.463, 6.435], [5.507, 8.925, 7.278], [6.265, 3.812, 6.001], [6.022, 3.701, 11.45], [3.925, 8.534, 14.703], [0.049, 7.833, 8.297], [10.155, 0.342, 13.355], [2.859, 7.511, 6.896], [7.52, 3.408, 10.933], [9.984, 9.557, 6.297], [9.241, 8.677, 11.469], [9.77, 0.587, 6.789], [9.185, 3.1, 21.596], [2.192, 8.351, 21.603], [7.435, 9.765, 22.082], [3.935, 0.705, 23.611], [9.592, 6.864, 19.11], [4.425, 1.919, 16.949], [2.171, 3.17, 19.473], [5.687, 1.852, 23.184], [4.537, 4.758, 14.48], [6.19, 0.926, 17.535], [3.94, 8.396, 23.562], [9.219, 8.811, 19.372], [5.501, 2.467, 15.393], [2.188, 5.629, 21.794], [7.438, 5.956, 23.606], [5.341, 3.865, 17.556], [7.436, 4.514, 22.08], [2.187, 3.101, 21.599], [2.366, 4.459, 17.908], [5.69, 3.098, 21.598], [3.936, 9.764, 22.085], [2.767, 0.349, 13.815], [9.186, 8.349, 21.6], [7.786, -0.05, 16.901], [0.438, 5.955, 23.608], [5.685, 0.377, 21.796], [7.437, 0.706, 23.606], [7.586, 5.822, 17.075], [8.996, 5.199, 18.357], [1.759, 1.426, 18.74], [9.186, 1.852, 23.182], [3.938, 3.147, 23.556], [3.565, -0.012, 17.146], [2.189, 7.1, 23.186], [2.187, 0.379, 21.795], [0.436, 0.707, 23.609], [3.939, 5.954, 23.607], [3.894, 9.983, 20.002], [3.967, 4.507, 19.938], [4.414, 1.967, 19.104], [0.437, 9.766, 22.084], [3.937, 4.514, 22.08], [7.731, 7.487, 15.903], [5.775, 8.981, 18.274], [5.735, 3.485, 19.49], [1.623, 4.161, 16.084], [7.044, 1.842, 19.813], [7.723, 3.922, 14.868], [7.473, 9.636, 20.042], [5.688, 7.101, 23.182], [2.187, 1.852, 23.184], [0.436, 8.397, 23.56], [4.558, 8.658, 16.792], [0.434, 2.89, 14.986], [7.6, 4.436, 19.794], [9.187, 0.376, 21.794], [2.348, 9.916, 18.841], [5.685, 8.349, 21.597], [5.757, 0.101, 19.418], [2.945, 8.082, 18.026], [5.688, 5.626, 21.792], [8.668, 8.644, 17.37], [7.434, 8.398, 23.556], [2.909, 2.625, 15.753], [7.437, 3.149, 23.558], [8.663, 1.074, 15.628], [0.434, 3.148, 23.555], [0.437, 4.516, 22.081], [9.188, 7.101, 23.185], [9.188, 5.628, 21.794], [9.286, 7.765, 14.767], [8.963, 2.17, 19.565], [0.25, 3.802, 19.737], [3.56, 6.059, 18.201], [2.006, 5.823, 15.18], [9.909, 8.86, 13.224], [6.816, 6.331, 14.391], [1.22, 1.359, 14.108], [9.106, 3.001, 15.784], [6.02, 4.561, 15.727], [10.218, 4.894, 16.595], [0.355, 6.692, 14.867], [4.73, 6.594, 16.586], [3.793, 6.496, 14.772], [0.548, 9.528, 19.807], [8.782, 3.088, 17.821], [3.235, 8.688, 12.212], [4.079, 2.889, 14.07], [9.07, 0.454, 18.534], [6.569, 9.085, 15.797]]}, "run_times": ["melt and quench of 2 cells with the learned potential PET-MAD, 64 runs (162 atoms): 2,016 to 4,498 s each on 4 vCPUs (AMD EPYC, Intel Xeon).", "r²SCAN relaxation, 128 runs (162 atoms): 100 to 1,011 s each on 16 vCPUs (AMD EPYC, Intel Xeon).", "HSE06 single point, 4 runs (162 atoms): 415 to 846 s each on 16 vCPUs (AMD EPYC, Intel Xeon)."]}